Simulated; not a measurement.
{"material": "amorphous B₀.₅Si₀.₅O₀.₃₉N₀.₉₁ on GaN", "family": "amorphous insulators on GaN and silicon carbide", "design": {"channel": "GaN", "host": "Si", "guest": "B", "share": 0.5, "nitrogen": 0.7}, "what": "one cell of amorphous B₀.₅Si₀.₅O₀.₃₉N₀.₉₁", "formula": "B30N54O24Si30", "method": "Quenched from the melt with the learned potential PET-MAD, which also gave the vibrations, and relaxed with its cell in r²SCAN (our DFT code). The gap with vibrations is from one snapshot, so its difference from the gap at rest is noisy. A gap is at Γ. It passes over one filled level for every 20 anions, and up to as many empty ones that are spread over fewer than ten atoms. The optical permittivity is from r²SCAN in VASP.", "check_against_measurements": {"summary": "Barriers for holes were compared with 18 photoemission values from three groups, mostly of simple oxides on GaN. A change of insulator within one group's values was 0.63 eV off, against 1.03 eV for predicting no change, but among the metal oxides alone it was hardly better than predicting no change. Barriers for electrons failed the same check (1.6 eV off, no better than no change), and oxynitrides, the interface's own dipole and the other properties are unchecked.", "properties": {"barrier for holes": {"bar": "missed, with an error in a change of 0.63 eV, where 0.5 was allowed and predicting no change gives 1.03", "least_change_taken_as_resolved": "0.65 eV"}}, "failed": {"barrier for electrons": "an error in a change of 1.63 eV, against a bar of 0.50 and 1.60 for predicting no change"}}, "known_limit": "Against 12 measured cases on GaN and SiC, ten of this method's conduction edges were within about 0.8 eV, as often high as low. MgO's was about 3 eV too low, and that of an oxide of Al and Ti 1.5 eV too high. So a change in the barrier for electrons between insulators was no better than predicting none.", "caveats": ["By our own rule, a cell is partly crystallised if its cations' strongest Bragg peak is over half a perfect crystal's. Glassy ones have 0.15 to 0.4 of it, and some lie between.", "The hybrid's gaps of these glasses can miss those of real films by about 2 eV either way. Silica's is 9.9 eV against a measured 8.9 (Afanas'ev and Stesmans, 2000), and MgO's barriers on GaN are 2.3 eV for holes and 0.1 for electrons, against a measured 1.2 and 2.8 (Supardan and colleagues, 2019)."], "quench_ps": 13.8, "partly_crystallised": false, "density_g_cm3": 2.294, "optical_permittivity_zz": 2.967, "gap_ev": {"r2scan": 3.957, "hse06": 4.883, "dielectric_dependent_pbe0": 6.414, "dielectric_dependent_pbe0_with_vibrations": 6.332}, "cations": {"B": {"anions_around": 2.967, "median_bond_angstrom": 1.447}, "Si": {"anions_around": 4.0, "median_bond_angstrom": 1.717}}, "largest_force_left_ev_angstrom": 0.025, "structure_from_learned_potential": {"lattice_angstrom": [[11.887, 0.0, 0.0], [0.0, 11.887, 0.0], [0.0, 0.0, 11.887]], "sites_fractional": [["O", 0.3881, 0.0335, 0.8323], ["Si", 0.0501, 0.6951, 0.6359], ["N", 0.2656, 0.7718, 0.6466], ["Si", 0.6238, 0.029, 0.0641], ["N", 0.8127, 0.0658, 0.51], ["N", 0.5616, 0.653, 0.5564], ["N", 0.2954, 0.2022, 0.1291], ["O", 0.8186, 0.1643, 0.3224], ["N", 0.8747, 0.8427, 0.5483], ["N", 0.6724, 0.9967, 0.2021], ["Si", 0.1399, 0.4078, 0.3587], ["N", 0.9498, 0.0758, 0.1862], ["Si", 0.5375, 0.0392, 0.2554], ["B", 0.196, 0.2685, 0.1663], ["B", 0.8581, 0.3232, 0.6946], ["Si", 0.8853, 0.1158, 0.6499], ["N", 0.0561, 0.7604, 0.2837], ["B", 0.3358, 0.4972, 0.4966], ["N", 0.9301, 0.4167, 0.6442], ["Si", 0.4256, 0.8979, 0.099], ["N", 0.8653, 0.9029, 0.8675], ["Si", 0.1473, 0.8555, 0.3097], ["Si", 0.0656, 0.1657, 0.4677], ["O", 0.5165, 0.7227, 0.8949], ["Si", 0.3853, 0.7284, 0.9413], ["Si", 0.081, 0.6283, 0.2528], ["B", 0.9949, 0.1718, 0.1239], ["N", 0.0121, 0.11, 0.8773], ["B", 0.4648, 0.5823, 0.5427], ["N", 0.0706, 0.3088, 0.4333], ["Si", 0.7066, 0.7158, 0.101], ["B", 0.8596, 0.7202, 0.5347], ["N", 0.0791, 0.3122, 0.861], ["O", 0.537, 0.0828, 0.385], ["O", 0.6039, 0.6848, 0.3264], ["N", 0.7658, 0.7952, 0.2137], ["B", 0.1958, 0.4648, 0.1456], ["N", 0.259, 0.9652, 0.6581], ["Si", 0.3472, 0.863, 0.716], ["Si", 0.511, 0.1615, 0.496], ["N", 0.7519, 0.0913, 0.7237], ["N", 0.3498, 0.5955, 0.5706], ["B", 0.9952, 0.2241, 0.8337], ["O", 0.4121, 0.2221, 0.9441], ["N", 0.4723, 0.3492, 0.1264], ["N", 0.4447, 0.9278, 0.2379], ["N", 0.9306, 0.4333, 0.019], ["N", 0.7342, 0.7774, 0.9722], ["O", 0.1106, 0.947, 0.8769], ["N", 0.5706, 0.7018, 0.122], ["B", 0.1456, 0.5555, 0.4628], ["Si", 0.3886, 0.8197, 0.3287], ["N", 0.2636, 0.8471, 0.3767], ["O", 0.9924, 0.5928, 0.1542], ["Si", 0.6049, 0.8221, 0.9252], ["B", 0.5371, 0.394, 0.4673], ["B", 0.7124, 0.4049, 0.5909], ["N", 0.6357, 0.9057, 0.8067], ["B", 0.0206, 0.0365, 0.2759], ["B", 0.5995, 0.8903, 0.6964], ["Si", 0.9098, 0.5811, 0.0487], ["N", 0.6466, 0.8864, 0.585], ["O", 0.7246, 0.8876, 0.3779], ["N", 0.7719, 0.6766, 0.4586], ["Si", 0.9816, 0.9744, 0.8207], ["N", 0.3499, 0.7816, 0.071], ["N", 0.091, 0.5519, 0.8997], ["N", 0.4101, 0.6876, 0.2601], ["B", 0.7275, 0.9038, 0.248], ["B", 0.8704, 0.1029, 0.4081], ["O", 0.4835, 0.8441, 0.6717], ["N", 0.1884, 0.425, 0.0311], ["N", 0.1103, 0.1963, 0.1126], ["B", 0.8701, 0.356, 0.0929], ["B", 0.259, 0.6651, 0.5947], ["N", 0.7433, 0.3014, 0.6511], ["B", 0.3593, 0.9498, 0.9101], ["B", 0.847, 0.789, 0.9238], ["N", 0.2097, 0.5833, 0.1827], ["N", 0.0741, 0.8368, 0.6026], ["O", 0.5995, 0.1583, 0.6002], ["O", 0.1468, 0.356, 0.6416], ["N", 0.5477, 0.9151, 0.0192], ["N", 0.6492, 0.435, 0.4908], ["Si", 0.682, 0.5777, 0.5219], ["Si", 0.4315, 0.2234, 0.0847], ["N", 0.3338, 0.6006, 0.9787], ["Si", 0.7438, 0.9996, 0.8366], ["N", 0.9779, 0.199, 0.574], ["B", 0.8697, 0.164, 0.2184], ["B", 0.1152, 0.0595, 0.9036], ["N", 0.3443, 0.8425, 0.8573], ["Si", 0.7653, 0.9317, 0.5126], ["Si", 0.2349, 0.5148, 0.9261], ["Si", 0.7246, 0.7428, 0.3427], ["O", 0.2133, 0.1186, 0.9463], ["B", 0.8767, 0.5257, 0.6248], ["N", 0.2688, 0.2009, 0.7413], ["N", 0.7756, 0.5889, 0.1021], ["B", 0.6925, 0.1854, 0.662], ["B", 0.9702, 0.8967, 0.6064], ["O", 0.7699, 0.388, 0.14], ["B", 0.209, 0.1563, 0.0607], ["Si", 0.0594, 0.4195, 0.9568], ["B", 0.7244, 0.4914, 0.1455], ["O", 0.3964, 0.1224, 0.5583], ["N", 0.8989, 0.2451, 0.1291], ["N", 0.4542, 0.4752, 0.4834], ["O", 0.2685, 0.4288, 0.8197], ["N", 0.991, 0.0718, 0.3891], ["B", 0.0238, 0.65, 0.8702], ["N", 0.9269, 0.6876, 0.9405], ["Si", 0.3328, 0.1541, 0.8596], ["O", 0.3464, 0.9828, 0.0198], ["B", 0.5304, 0.6889, 0.2295], ["N", 0.9638, 0.9951, 0.6795], ["N", 0.923, 0.6389, 0.5987], ["O", 0.6184, 0.4898, 0.199], ["O", 0.0509, 0.7061, 0.7731], ["O", 0.1171, 0.9789, 0.2578], ["Si", 0.5408, 0.7947, 0.5448], ["N", 0.2348, 0.472, 0.4463], ["Si", 0.3251, 0.6577, 0.1387], ["N", 0.1487, 0.6258, 0.5609], ["O", 0.5092, 0.2854, 0.4426], ["N", 0.0683, 0.5369, 0.3675], ["B", 0.189, 0.8662, 0.6251], ["O", 0.1854, 0.1252, 0.5188], ["O", 0.4726, 0.8325, 0.4392], ["B", 0.5444, 0.4172, 0.165], ["Si", 0.028, 0.3348, 0.5759], ["N", 0.7572, 0.5158, 0.6274], ["N", 0.9063, 0.2352, 0.7589], ["Si", 0.2749, 0.1043, 0.6189], ["Si", 0.1904, 0.3278, 0.7662], ["N", 0.5256, 0.12, 0.1289], ["N", 0.1822, 0.3727, 0.227], ["O", 0.7095, 0.0587, 0.9604]]}, "structure_after_r2scan": {"lattice_angstrom": [[12.285, -0.152, 0.065], [-0.152, 11.656, 0.07], [0.065, 0.07, 11.664]], "sites_fractional": [["O", 0.3871, 0.0431, 0.8236], ["Si", 0.0478, 0.6971, 0.6286], ["N", 0.2604, 0.7769, 0.6492], ["Si", 0.6221, 0.0323, 0.0629], ["N", 0.8191, 0.0682, 0.5104], ["N", 0.5592, 0.6542, 0.5731], ["N", 0.2953, 0.2007, 0.1277], ["O", 0.8274, 0.1535, 0.3136], ["N", 0.8747, 0.8442, 0.5435], ["N", 0.6683, 0.0, 0.202], ["Si", 0.1464, 0.4108, 0.3582], ["N", 0.9607, 0.0644, 0.1819], ["Si", 0.5389, 0.0416, 0.2572], ["B", 0.1995, 0.2667, 0.1656], ["B", 0.8576, 0.3205, 0.6955], ["Si", 0.887, 0.112, 0.6503], ["N", 0.0592, 0.7674, 0.2735], ["B", 0.3366, 0.5015, 0.4994], ["N", 0.9266, 0.4149, 0.638], ["Si", 0.4294, 0.9039, 0.0992], ["N", 0.8609, 0.9017, 0.8732], ["Si", 0.1541, 0.8576, 0.3066], ["Si", 0.0693, 0.1665, 0.4689], ["O", 0.5114, 0.7218, 0.892], ["Si", 0.3853, 0.7321, 0.9387], ["Si", 0.0826, 0.6313, 0.2503], ["B", 0.0031, 0.1642, 0.1174], ["N", 0.0155, 0.1084, 0.8772], ["B", 0.4618, 0.5846, 0.5552], ["N", 0.0701, 0.3114, 0.4309], ["Si", 0.7035, 0.7017, 0.1028], ["B", 0.8584, 0.7206, 0.5301], ["N", 0.0767, 0.315, 0.8564], ["O", 0.54, 0.0824, 0.3895], ["O", 0.5971, 0.6831, 0.3318], ["N", 0.7558, 0.7938, 0.2123], ["B", 0.1934, 0.4669, 0.1424], ["N", 0.2545, 0.9722, 0.655], ["Si", 0.3439, 0.8726, 0.7121], ["Si", 0.5131, 0.162, 0.5007], ["N", 0.7541, 0.085, 0.7202], ["N", 0.3485, 0.6026, 0.5737], ["B", 0.9947, 0.2236, 0.8325], ["O", 0.4076, 0.2301, 0.9403], ["N", 0.4675, 0.3564, 0.1263], ["N", 0.4466, 0.9284, 0.2412], ["N", 0.9303, 0.4309, 0.0154], ["N", 0.7291, 0.7653, 0.9705], ["O", 0.1039, 0.9404, 0.8797], ["N", 0.5715, 0.6802, 0.122], ["B", 0.1523, 0.5589, 0.4639], ["Si", 0.3898, 0.8149, 0.33], ["N", 0.2657, 0.8366, 0.3719], ["O", 0.9926, 0.587, 0.1573], ["Si", 0.6042, 0.8159, 0.9284], ["B", 0.5331, 0.3966, 0.4782], ["B", 0.7119, 0.4041, 0.5991], ["N", 0.6374, 0.9023, 0.8088], ["B", 0.0288, 0.0351, 0.2772], ["B", 0.599, 0.8956, 0.6981], ["Si", 0.909, 0.5776, 0.0529], ["N", 0.6463, 0.8883, 0.5854], ["O", 0.7219, 0.8899, 0.3784], ["N", 0.7638, 0.6777, 0.4634], ["Si", 0.9791, 0.9698, 0.825], ["N", 0.3564, 0.7847, 0.0718], ["N", 0.0876, 0.561, 0.8982], ["N", 0.4108, 0.6819, 0.2603], ["B", 0.7215, 0.9049, 0.2465], ["B", 0.8778, 0.101, 0.4055], ["O", 0.4799, 0.8573, 0.6706], ["N", 0.1812, 0.4277, 0.0271], ["N", 0.1157, 0.193, 0.1109], ["B", 0.8733, 0.3457, 0.0867], ["B", 0.257, 0.6674, 0.5996], ["N", 0.7452, 0.2976, 0.6539], ["B", 0.3634, 0.9576, 0.9068], ["B", 0.8406, 0.7843, 0.9259], ["N", 0.2063, 0.5883, 0.1789], ["N", 0.0741, 0.8415, 0.591], ["O", 0.5994, 0.1551, 0.605], ["O", 0.1418, 0.3669, 0.6373], ["N", 0.5499, 0.9132, 0.0206], ["N", 0.6407, 0.4379, 0.5077], ["Si", 0.677, 0.5808, 0.5382], ["Si", 0.4287, 0.2267, 0.0837], ["N", 0.3273, 0.6043, 0.9764], ["Si", 0.7453, 0.9959, 0.8384], ["N", 0.9869, 0.1955, 0.5804], ["B", 0.8792, 0.1503, 0.209], ["B", 0.1142, 0.0561, 0.9016], ["N", 0.3454, 0.8489, 0.856], ["Si", 0.766, 0.9324, 0.5143], ["Si", 0.227, 0.5233, 0.9216], ["Si", 0.7154, 0.742, 0.3453], ["O", 0.2136, 0.114, 0.9422], ["B", 0.8764, 0.5251, 0.6204], ["N", 0.2656, 0.2108, 0.7364], ["N", 0.7788, 0.5784, 0.1106], ["B", 0.695, 0.1799, 0.6619], ["B", 0.9711, 0.8975, 0.6012], ["O", 0.7752, 0.3702, 0.1378], ["B", 0.2109, 0.1531, 0.0587], ["Si", 0.0567, 0.4228, 0.9539], ["B", 0.7311, 0.4741, 0.1513], ["O", 0.3976, 0.1268, 0.5614], ["N", 0.9067, 0.2329, 0.1166], ["N", 0.4511, 0.4756, 0.4958], ["O", 0.2612, 0.4404, 0.8124], ["N", 0.9946, 0.0723, 0.3896], ["B", 0.0172, 0.6554, 0.8689], ["N", 0.9222, 0.6864, 0.9427], ["Si", 0.3296, 0.1622, 0.8547], ["O", 0.3572, 0.9917, 0.0181], ["B", 0.5274, 0.6791, 0.2311], ["N", 0.962, 0.9898, 0.682], ["N", 0.9248, 0.6383, 0.587], ["O", 0.6307, 0.4674, 0.2114], ["O", 0.0371, 0.7144, 0.7681], ["O", 0.1291, 0.9888, 0.2667], ["Si", 0.5386, 0.7971, 0.5493], ["N", 0.2398, 0.4765, 0.4451], ["Si", 0.3245, 0.6582, 0.1387], ["N", 0.1502, 0.6243, 0.5667], ["O", 0.5102, 0.2874, 0.4439], ["N", 0.0766, 0.5402, 0.3694], ["B", 0.1852, 0.8704, 0.6231], ["O", 0.1911, 0.1343, 0.5102], ["O", 0.4679, 0.8284, 0.4436], ["B", 0.5487, 0.4096, 0.17], ["Si", 0.0271, 0.3373, 0.5741], ["N", 0.7605, 0.5166, 0.6355], ["N", 0.9035, 0.2328, 0.7632], ["Si", 0.2747, 0.1133, 0.614], ["Si", 0.1861, 0.3352, 0.7616], ["N", 0.525, 0.1236, 0.1269], ["N", 0.1872, 0.3726, 0.2255], ["O", 0.7103, 0.0613, 0.9602]]}, "run_times": ["r²SCAN and HSE06 on the channel's crystal in our DFT code (4 atoms): 11 s on 16 vCPUs (Intel Xeon).", "melt, quench and vibrations of the glass with PET-MAD, 6 runs (138 atoms): 3,521 to 3,657 s each on 4 vCPUs (AMD EPYC).", "r²SCAN relaxation of the glass in our DFT code, with no result, 2 runs: 239 to 408 s each on 16 vCPUs (AMD EPYC, Intel Xeon).", "r²SCAN relaxation of the glass in our DFT code, 4 runs (138 atoms): 131 to 384 s each on 16 vCPUs (AMD EPYC, Intel Xeon).", "levels of the glass in our DFT code, once with HSE06 and twice with dielectric-dependent PBE0, 4 runs (138 atoms): 196 to 480 s each on 16 vCPUs (AMD EPYC, Intel Xeon).", "melt and quench of the insulator on the channel with PET-MAD, 10 runs (317 atoms): 929 to 4,450 s each on 16 vCPUs (AMD EPYC, Intel Xeon).", "r²SCAN relaxation of the stack in our DFT code, 10 runs (407 atoms): 324 to 1,122 s each on 16 vCPUs (AMD EPYC, Intel Xeon)."]}